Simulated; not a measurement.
{"subject": "A step of wet etching: the Ge–Ge bond of GeH(OH)₂–GeH₃, attacked in water by H₂SO₅, as an oxidant, with 3 further water molecules", "context": "The cluster is a free molecule that stands for one site of germanium, with no lattice to hold it. The etchant is met in sulfuric acid with H₂O₂. Clusters and etchants are crossed systematically, so this needn't be a workable etch, and one step's rate isn't a film's etch rate.", "cluster_smiles": "[OH][GeH:1]([OH])[GeH3:2]", "etchant_smiles": "[OH:3][O:4]S(O)(=O)=O", "numbered_atoms": "1 is the centre, 2 leaves it, and 3 or an atom like it attacks, and parts from 4. Protons on N, O, S and halogens are free to move, so the names are of the starting forms.", "total_charge": 0, "method": {"search": "A learned potential (OrbMol-v2), with a correction for the solvent that we fitted to DFT, searched at random for the complexes, intermediates and saddles, with protons passing directly or by way of the other molecules. It kept only paths on which the named etchant breaks the named bond, though a water may bind the centre too, and which leave the cluster's other bonds whole. So an attack by another of the molecules, on another bond or on a capping group may be faster. Most of that search ran on a quicker network that we taught to copy the potential, which then refined the lowest. All structures are closed shells, so no path by way of radicals, or of the solid's own electrons and holes, was searched.", "structures_and_vibrations": "B3LYP-D4 in PySCF, in a C-PCM continuum of water with SMD's radii (but at least 2 Å for metals), then converged the lowest candidates, followed each saddle downhill to both its ends by relaxations in short steps, and gave the vibrations, by differences of its forces. Its basis is def2-SVP on H to F, and def2-TZVP on heavier atoms without the main groups' f functions, with diffuse functions on N, chalcogens and halogens. Every structure, vibration and energy here is from DFT or beyond. ", "energies": "Final energies are single points by PySCF, in the def2-TZVPD basis with density fitting, in SMD's continuum of water at 25 °C, with SMD18's radii for Br and I and at least 2 Å for each metal. Elements past Kr have def2's scalar-relativistic core potentials, and there is no other relativity, no spin–orbit coupling and no counterpoise correction. The second continuum is C-PCM, with 1.2 times the van der Waals radii (1.32 Å for H, and at least 2.4 Å for metals) and no surface tensions. The values in a vacuum are on the same structures. There most ions with two or more negative charges don't bind their last electrons, which only the basis holds in. CCSD(T) is a composite estimate of its basis limit in a vacuum, with ωB97M-V's solvation energy added: Hartree–Fock in quadruple zeta, MP2's correlation extrapolated from triple and quadruple zeta (both by PySCF), and Psi4's DLPNO-CCSD(T) less its local MP2 in triple zeta, with its normal cut-offs, but for a tight one on pairs and looser ones on triples. The bases are jun-cc-pV(n+d)Z for H, B to F and Al to Cl, cc-pwCVnZ for the d block, and aug-cc-pwCVnZ less its highest diffuse shell for the heavier p block, with core potentials from Cu on. The d block's outer cores and the heavier p block's d shells are correlated, and other cores are frozen. On 14 small reactions of ours, the local approximation was 0.014 eV (0.6% of their mean size) from canonical CCSD(T) on average, and at most 0.04 eV (3%), and bound every complex a little too weakly.", "charges_and_bond_orders": "Charges, Wiberg's bond orders (both in intrinsic atomic orbitals) and frontier levels are ωB97M-V's in SMD. Atoms are numbered by their lines in that point's own structure, and angles are in degrees.", "free_energies": "A free energy adds to each method's energy the zero-point and thermal terms of a rigid rotor and harmonic oscillator, with Grimme's free-rotor entropy for soft modes, at 1 mol/L. Each state is the lowest arrangement that was found for it, with no symmetry number or entropy of conformers, so values are for one bond. Changes of conformer and of hydrogen bonds, the moves of protons away from an intermediate's centre or within the reactants' and products' complexes, and a metal's uptake of water are all taken to be fast.", "barriers_and_rates": "The barrier is the largest rise in free energy along the path, from the separate reactants, their complex, or any intermediate that is reached before that rise's top. B3LYP-D4, with estimated thermal terms, judges which minima off the path are so reached. But where such a minimum seemed deep enough to raise the barrier, and its way in lay within about 30 kJ/mol of that top, ωB97M-V at 25 °C settles it for all methods. Every method's barrier is along the path that is lowest by ωB97M-V, which needn't be its own lowest. Rates are Eyring's, with no tunnelling or recrossing. The continuum is that of pure water at 25 °C at every temperature, which is a rough stand-in for a hot or concentrated bath, and its own entropy is counted in the energy. Bringing molecules together costs a gas's entropy here, so a barrier from the separate reactants probably grows too fast with temperature, by roughly 15 kJ/mol in 100 K, and these rates give no reliable activation energy."}, "known_errors": "These calculations missed their check against measurements, in every method. On 31 measured rates of molecules in water, ωB97M-V's barriers are 13 kJ/mol (17%) off on average, which is over a hundredfold in rate. It orders 49 of 53 clearly different pairs of molecules' rates rightly, but its differences are about as far off as the measured ones are large. Against 19 etch rates of Si, Ge and their compounds, each taken as one site's barrier, it's 27 kJ/mol (30%) off, and orders only 16 of 21 clear pairs rightly, so it doesn't predict selectivities. Its 22 activation energies are 30 kJ/mol (51%) too low on average. No molecule tested an oxidation, fluoride's attack on Si, or any bond of Si or Ge but Si–O, and nothing tested HfO₂, ZrO₂, a low-k film or any III–V compound but AlN. For bonds of Ge, ωB97M-V rightly makes SiGe slower than Si in TMAH, but with a barrier 40 kJ/mol (46%) too high. That of Ge in H₂O₂ is 57 (83%) too high, which wrongly makes it slower than Si there, though it really etches far faster. In our oxidations by peroxides, ωB97M-V is on average 14 kJ/mol (about 12% of the barrier) above CCSD(T) at 100 highest saddles whose O–O is over 1.7 Å, by up to 49, but on average level with it at 292 shorter ones. So a barrier with a long O–O is probably too high, and its choice between two mechanisms with unlike O–O lengths is unreliable. The products' complex is the lowest oxidised form that was found, which may lie further steps beyond the last saddle. In our own tests, three new searches in place of the one, with an earlier and less thorough way of following them up, moved 102 barriers by 4 kJ/mol (6%) on average, 13 of them by over 10, and by at most 26. Converging and vibrating the structures again in a triple-zeta basis on every atom moved 21 smaller cases' barriers by 1.2 kJ/mol (1.4%) on average, and by at most 4. The forces leave out the grid's response. Adding it, on a finer grid, moved 34 structures' free energies by 0.3 kJ/mol on average (0.4% of a typical barrier), and by at most 3.", "separate_reactants": {"about": "The zero of every level is the cluster alone at 1 mol/L, and the etchant together with its waters at 1 mol/L, each in the continuum. That leaves out the coming together of HSO₅⁻ and H₃O⁺ from a dilute bath, whose free energy is +20 kJ/mol by ωB97M-V at 1 mol/L, from three waters round each.", "cluster": {"centre": "Ge2", "centre's_charge": 1.05, "centre's_neighbours": [{"atoms": "Ge2–Ge4", "group": "GeH₃, which leaves", "length_ang": 2.439, "bond_order": 0.94, "charge": 0.25}, {"atoms": "Ge2–O1", "group": "OH", "length_ang": 1.823, "bond_order": 0.74, "charge": -0.89, "hydrogen_bonds_accepted": 0, "angle_from_the_leaving_atom": 111}, {"atoms": "Ge2–O3", "group": "OH", "length_ang": 1.823, "bond_order": 0.74, "charge": -0.89, "hydrogen_bonds_accepted": 0, "angle_from_the_leaving_atom": 111}, {"atoms": "Ge2–H6", "group": "H", "length_ang": 1.534, "bond_order": 0.93, "charge": -0.1, "angle_from_the_leaving_atom": 121}], "highest_filled_eV": -9.793, "lowest_empty_eV": 1.009}, "etchant_with_its_waters": {"molecules": "HSO₅⁻ + H₃O⁺ + 2 H₂O", "highest_filled_eV": -10.793}}, "mechanism": "oxidation in several steps", "lowest_path_found": [{"point": "the reactants' complex", "molecules": "HSO₅⁻ + Ge₂H₇O₂⁺ + 3 H₂O", "free_energy_at_25_C_kJ_per_mol": {"ωB97M-V": 11.3, "PBE0-D3(BJ)": 6.5, "r²SCAN-D4": 7.7, "LC-ωPBE-D3(BJ)": 12.2, "ωB97M-V in C-PCM": 11.1}, "energy_without_thermal_terms_by_ωB97M-V_kJ_per_mol": -50.0, "centre": "Ge2", "centre's_charge": 1.04, "centre's_neighbours": [{"atoms": "Ge2–Ge4", "group": "GeH₃, which leaves", "length_ang": 2.438, "bond_order": 0.95, "charge": 0.31}, {"atoms": "Ge2–O1", "group": "OH₂", "length_ang": 1.897, "bond_order": 0.59, "charge": -0.7, "hydrogen_bonds_accepted": 0, "angle_from_the_leaving_atom": 106}, {"atoms": "Ge2–O3", "group": "OH", "length_ang": 1.808, "bond_order": 0.77, "charge": -0.83, "hydrogen_bonds_accepted": 1, "angle_from_the_leaving_atom": 113}, {"atoms": "Ge2–H15", "group": "H", "length_ang": 1.53, "bond_order": 0.93, "charge": -0.07, "angle_from_the_leaving_atom": 125}]}, {"point": "saddle 1", "what": "Between the two ends of its descents, Ge2–O5 forms.", "unstable_mode_per_cm": "39i", "that_mode_mostly_changes": ["Ge2–O5"], "free_energy_at_25_C_kJ_per_mol": {"ωB97M-V": 33.2, "PBE0-D3(BJ)": 35.7, "r²SCAN-D4": 35.4, "LC-ωPBE-D3(BJ)": 34.3, "ωB97M-V in C-PCM": 33.3}, "energy_without_thermal_terms_by_ωB97M-V_kJ_per_mol": -13.6, "centre": "Ge2", "centre's_charge": 1.03, "centre's_neighbours": [{"atoms": "Ge2–Ge4", "group": "GeH₃, which leaves", "length_ang": 2.439, "bond_order": 0.94, "charge": 0.31}, {"atoms": "Ge2–O1", "group": "OH₂", "length_ang": 1.922, "bond_order": 0.56, "charge": -0.68, "hydrogen_bonds_accepted": 0, "angle_from_the_leaving_atom": 103}, {"atoms": "Ge2–O3", "group": "OH", "length_ang": 1.806, "bond_order": 0.76, "charge": -0.85, "hydrogen_bonds_accepted": 1, "angle_from_the_leaving_atom": 114}, {"atoms": "Ge2–O5", "group": "OH(O)", "length_ang": 3.165, "bond_order": 0, "charge": -0.42, "hydrogen_bonds_accepted": 0, "angle_from_the_leaving_atom": 69}, {"atoms": "Ge2–H15", "group": "H", "length_ang": 1.532, "bond_order": 0.93, "charge": -0.06, "angle_from_the_leaving_atom": 126}]}, {"point": "intermediate 1", "what": "an adduct", "molecules": "Ge₂H₈SO₇ + 3 H₂O", "free_energy_at_25_C_kJ_per_mol": {"ωB97M-V": 23.5, "PBE0-D3(BJ)": 26.4, "r²SCAN-D4": 24.2, "LC-ωPBE-D3(BJ)": 26.3, "ωB97M-V in C-PCM": 22.2}, "energy_without_thermal_terms_by_ωB97M-V_kJ_per_mol": -25.5, "centre": "Ge2", "centre's_charge": 1.01, "centre's_neighbours": [{"atoms": "Ge2–Ge4", "group": "GeH₃, which leaves", "length_ang": 2.44, "bond_order": 0.94, "charge": 0.3}, {"atoms": "Ge2–O1", "group": "OH₂", "length_ang": 2.003, "bond_order": 0.46, "charge": -0.68, "hydrogen_bonds_accepted": 0, "angle_from_the_leaving_atom": 97}, {"atoms": "Ge2–O3", "group": "OH", "length_ang": 1.812, "bond_order": 0.75, "charge": -0.84, "hydrogen_bonds_accepted": 1, "angle_from_the_leaving_atom": 116}, {"atoms": "Ge2–O5", "group": "OH(O)", "length_ang": 2.363, "bond_order": 0.2, "charge": -0.38, "hydrogen_bonds_accepted": 0, "angle_from_the_leaving_atom": 86}, {"atoms": "Ge2–H15", "group": "H", "length_ang": 1.529, "bond_order": 0.92, "charge": -0.08, "angle_from_the_leaving_atom": 129}], "imaginary_modes_counted_as_real_per_cm": ["13i"]}, {"point": "saddle 2", "what": "Between the two ends of its descents, H20 moves from O5 to O11.", "unstable_mode_per_cm": "322i", "that_mode_mostly_changes": ["O11–H20", "O5–H20"], "free_energy_at_25_C_kJ_per_mol": {"ωB97M-V": 28.9, "PBE0-D3(BJ)": 28.9, "r²SCAN-D4": 22.3, "LC-ωPBE-D3(BJ)": 32.1, "ωB97M-V in C-PCM": 23.0}, "energy_without_thermal_terms_by_ωB97M-V_kJ_per_mol": -18.8, "centre": "Ge2", "centre's_charge": 1.01, "centre's_neighbours": [{"atoms": "Ge2–Ge4", "group": "GeH₃, which leaves", "length_ang": 2.438, "bond_order": 0.93, "charge": 0.3}, {"atoms": "Ge2–O1", "group": "OH₂", "length_ang": 2.159, "bond_order": 0.33, "charge": -0.7, "hydrogen_bonds_accepted": 0, "angle_from_the_leaving_atom": 90}, {"atoms": "Ge2–O3", "group": "OH", "length_ang": 1.814, "bond_order": 0.75, "charge": -0.85, "hydrogen_bonds_accepted": 1, "angle_from_the_leaving_atom": 118}, {"atoms": "Ge2–O5", "group": "OH(O)", "length_ang": 2.099, "bond_order": 0.36, "charge": -0.4, "hydrogen_bonds_accepted": 0, "angle_from_the_leaving_atom": 91}, {"atoms": "Ge2–H15", "group": "H", "length_ang": 1.531, "bond_order": 0.91, "charge": -0.09, "angle_from_the_leaving_atom": 129}], "other_changing_bonds": [{"atoms": "O5–H20", "length_ang": 1.171, "bond_order": 0.45}, {"atoms": "O11–H20", "length_ang": 1.248, "bond_order": 0.38}]}, {"point": "intermediate 2", "what": "an adduct", "molecules": "Ge₂H₇SO₇⁻ + H₃O⁺ + 2 H₂O", "free_energy_at_25_C_kJ_per_mol": {"ωB97M-V": 22.1, "PBE0-D3(BJ)": 23.9, "r²SCAN-D4": 18.3, "LC-ωPBE-D3(BJ)": 26.7, "ωB97M-V in C-PCM": 25.0}, "energy_without_thermal_terms_by_ωB97M-V_kJ_per_mol": -37.1, "centre": "Ge2", "centre's_charge": 1.01, "centre's_neighbours": [{"atoms": "Ge2–Ge4", "group": "GeH₃, which leaves", "length_ang": 2.442, "bond_order": 0.93, "charge": 0.29}, {"atoms": "Ge2–O1", "group": "OH", "length_ang": 1.842, "bond_order": 0.69, "charge": -0.81, "hydrogen_bonds_accepted": 1, "angle_from_the_leaving_atom": 119}, {"atoms": "Ge2–O3", "group": "OH₂", "length_ang": 2.45, "bond_order": 0.18, "charge": -0.74, "hydrogen_bonds_accepted": 0, "angle_from_the_leaving_atom": 84}, {"atoms": "Ge2–O5", "group": "O(O)", "length_ang": 1.913, "bond_order": 0.58, "charge": -0.53, "hydrogen_bonds_accepted": 0, "angle_from_the_leaving_atom": 93}, {"atoms": "Ge2–H15", "group": "H", "length_ang": 1.532, "bond_order": 0.91, "charge": -0.09, "angle_from_the_leaving_atom": 128}]}, {"point": "saddle 3", "what": "Between the two ends of its descents, Ge2–O6 forms, Ge4–O5 forms, Ge2–Ge4 breaks and O5–O6 breaks.", "unstable_mode_per_cm": "497i", "that_mode_mostly_changes": ["O5–O6", "Ge4–O5"], "free_energy_at_25_C_kJ_per_mol": {"ωB97M-V": 98.9, "PBE0-D3(BJ)": 77.3, "r²SCAN-D4": 47.3, "LC-ωPBE-D3(BJ)": 121.2, "ωB97M-V in C-PCM": 110.4}, "energy_without_thermal_terms_by_ωB97M-V_kJ_per_mol": 37.4, "centre": "Ge2", "centre's_charge": 1.13, "centre's_neighbours": [{"atoms": "Ge2–Ge4", "group": "GeH₃(O), which leaves", "length_ang": 2.579, "bond_order": 0.64, "charge": 0.37}, {"atoms": "Ge2–O1", "group": "OH", "length_ang": 1.827, "bond_order": 0.7, "charge": -0.82, "hydrogen_bonds_accepted": 1, "angle_from_the_leaving_atom": 123}, {"atoms": "Ge2–O3", "group": "OH₂", "length_ang": 2.121, "bond_order": 0.34, "charge": -0.69, "hydrogen_bonds_accepted": 0, "angle_from_the_leaving_atom": 90}, {"atoms": "Ge2–O5", "group": "O(Ge)(O)", "length_ang": 1.86, "bond_order": 0.68, "charge": -0.54, "hydrogen_bonds_accepted": 0, "angle_from_the_leaving_atom": 64}, {"atoms": "Ge2–O6", "group": "O(O)(S)", "length_ang": 3.206, "bond_order": 0.08, "charge": -0.71, "hydrogen_bonds_accepted": 0, "angle_from_the_leaving_atom": 90}, {"atoms": "Ge2–H15", "group": "H", "length_ang": 1.529, "bond_order": 0.9, "charge": -0.08, "angle_from_the_leaving_atom": 126}], "other_changing_bonds": [{"atoms": "Ge4–O5", "length_ang": 2.427, "bond_order": 0.25}, {"atoms": "O5–O6", "length_ang": 1.742, "bond_order": 0.61}]}, {"point": "the products' complex", "molecules": "GeH₃SO₄⁻ + GeH₄O₃ + H₃O⁺ + 2 H₂O", "free_energy_at_25_C_kJ_per_mol": {"ωB97M-V": -380.2, "PBE0-D3(BJ)": -370.6, "r²SCAN-D4": -369.6, "LC-ωPBE-D3(BJ)": -386.0, "ωB97M-V in C-PCM": -377.0}, "energy_without_thermal_terms_by_ωB97M-V_kJ_per_mol": -443.2, "centre": "Ge2", "centre's_charge": 1.51, "centre's_neighbours": [{"atoms": "Ge2–Ge4", "group": "GeH₃(O), which leaves", "length_ang": 4.437, "bond_order": 0, "charge": 0.81}, {"atoms": "Ge2–O1", "group": "OH", "length_ang": 1.781, "bond_order": 0.8, "charge": -0.88, "hydrogen_bonds_accepted": 0}, {"atoms": "Ge2–O3", "group": "OH", "length_ang": 1.796, "bond_order": 0.74, "charge": -0.83, "hydrogen_bonds_accepted": 1}, {"atoms": "Ge2–O5", "group": "OH", "length_ang": 1.803, "bond_order": 0.72, "charge": -0.84, "hydrogen_bonds_accepted": 1}, {"atoms": "Ge2–H15", "group": "H", "length_ang": 1.52, "bond_order": 0.9, "charge": -0.08}], "imaginary_modes_counted_as_real_per_cm": ["29i"]}], "barrier": {"at_25_C_kJ_per_mol": {"ωB97M-V": 98.9, "PBE0-D3(BJ)": 77.3, "r²SCAN-D4": 47.3, "LC-ωPBE-D3(BJ)": 121.2, "ωB97M-V in C-PCM": 110.4}, "range_over_the_methods_kJ_per_mol": 73.9, "that_range_as_percent_of_ωB97M-V's_barrier": 75, "by_ωB97M-V_it_runs": "from the separate reactants to saddle 3", "its_parts_by_ωB97M-V_kJ_per_mol": {"energy_in_a_vacuum": 85.2, "the_continuum": -47.8, "zero_point_energy": 4.6, "thermal_enthalpy": -1.5, "minus_T_times_entropy": 58.4}, "the_same_rise_by_the_structures'_B3LYP-D4_kJ_per_mol": 63.7}, "rates": [{"celsius": 25, "barrier_by_ωB97M-V_kJ_per_mol": 98.9, "log10_of_the_rate_per_second_with_1_mol_per_L_of_etchant_with_its_parts_together": {"ωB97M-V": -4.5, "PBE0-D3(BJ)": -0.8, "r²SCAN-D4": 4.5, "LC-ωPBE-D3(BJ)": -8.4, "ωB97M-V in C-PCM": -6.5}}, {"celsius": 80, "barrier_by_ωB97M-V_kJ_per_mol": 110.0, "log10_of_the_rate_per_second_with_1_mol_per_L_of_etchant_with_its_parts_together": {"ωB97M-V": -3.4, "PBE0-D3(BJ)": -0.2, "r²SCAN-D4": 4.2, "LC-ωPBE-D3(BJ)": -6.7, "ωB97M-V in C-PCM": -5.1}}, {"celsius": 130, "barrier_by_ωB97M-V_kJ_per_mol": 120.1, "log10_of_the_rate_per_second_with_1_mol_per_L_of_etchant_with_its_parts_together": {"ωB97M-V": -2.6, "PBE0-D3(BJ)": 0.1, "r²SCAN-D4": 4.0, "LC-ωPBE-D3(BJ)": -5.5, "ωB97M-V in C-PCM": -4.1}}], "another_path": {"mechanism": "oxidation in several steps", "points": ["the reactants' complex", "saddle 1", "intermediate 1", "saddle 2", "intermediate 2", {"point": "saddle 4", "what": "Between the two ends of its descents, H14 moves from O12 to O1.", "unstable_mode_per_cm": "444i", "that_mode_mostly_changes": ["O12–H14", "O1–H14"], "free_energy_at_25_C_kJ_per_mol": {"ωB97M-V": 20.4, "PBE0-D3(BJ)": 20.6, "r²SCAN-D4": 15.3, "LC-ωPBE-D3(BJ)": 24.8, "ωB97M-V in C-PCM": 17.7}, "energy_without_thermal_terms_by_ωB97M-V_kJ_per_mol": -29.2, "note": "By ωB97M-V, with the thermal terms, it lies under a neighbouring minimum, and so is no barrier from that side.", "centre": "Ge2", "centre's_charge": 0.99, "centre's_neighbours": [{"atoms": "Ge2–Ge4", "group": "GeH₃, which leaves", "length_ang": 2.446, "bond_order": 0.94, "charge": 0.31}, {"atoms": "Ge2–O1", "group": "OH₂", "length_ang": 1.879, "bond_order": 0.62, "charge": -0.73, "hydrogen_bonds_accepted": 0, "angle_from_the_leaving_atom": 119}, {"atoms": "Ge2–O3", "group": "OH₂", "length_ang": 2.385, "bond_order": 0.21, "charge": -0.74, "hydrogen_bonds_accepted": 0, "angle_from_the_leaving_atom": 84}, {"atoms": "Ge2–O5", "group": "O(O)", "length_ang": 1.911, "bond_order": 0.59, "charge": -0.52, "hydrogen_bonds_accepted": 0, "angle_from_the_leaving_atom": 91}, {"atoms": "Ge2–H15", "group": "H", "length_ang": 1.528, "bond_order": 0.92, "charge": -0.07, "angle_from_the_leaving_atom": 131}], "other_changing_bonds": [{"atoms": "O1–H14", "length_ang": 1.179, "bond_order": 0.45}, {"atoms": "O12–H14", "length_ang": 1.234, "bond_order": 0.39}]}, {"point": "intermediate 3", "what": "an adduct", "molecules": "Ge₂H₈SO₇ + 3 H₂O", "free_energy_at_25_C_kJ_per_mol": {"ωB97M-V": 10.3, "PBE0-D3(BJ)": 16.8, "r²SCAN-D4": 11.4, "LC-ωPBE-D3(BJ)": 15.8, "ωB97M-V in C-PCM": 0.8}, "energy_without_thermal_terms_by_ωB97M-V_kJ_per_mol": -44.1, "centre": "Ge2", "centre's_charge": 0.98, "centre's_neighbours": [{"atoms": "Ge2–Ge4", "group": "GeH₃, which leaves", "length_ang": 2.437, "bond_order": 0.94, "charge": 0.31}, {"atoms": "Ge2–O1", "group": "OH₂", "length_ang": 2.208, "bond_order": 0.3, "charge": -0.71, "hydrogen_bonds_accepted": 0, "angle_from_the_leaving_atom": 88}, {"atoms": "Ge2–O3", "group": "OH₂", "length_ang": 2.0, "bond_order": 0.47, "charge": -0.69, "hydrogen_bonds_accepted": 0, "angle_from_the_leaving_atom": 99}, {"atoms": "Ge2–O5", "group": "O(O)", "length_ang": 1.883, "bond_order": 0.64, "charge": -0.5, "hydrogen_bonds_accepted": 0, "angle_from_the_leaving_atom": 120}, {"atoms": "Ge2–H15", "group": "H", "length_ang": 1.529, "bond_order": 0.92, "charge": -0.08, "angle_from_the_leaving_atom": 129}], "imaginary_modes_counted_as_real_per_cm": ["17i"]}, {"point": "saddle 5", "what": "Between the two ends of its descents, Ge2–O6 forms, Ge4–O5 forms, Ge2–Ge4 breaks, O5–O6 breaks and H23 moves from O1 to O9.", "unstable_mode_per_cm": "495i", "that_mode_mostly_changes": ["O5–O6", "Ge4–O5"], "free_energy_at_25_C_kJ_per_mol": {"ωB97M-V": 100.0, "PBE0-D3(BJ)": 78.8, "r²SCAN-D4": 48.4, "LC-ωPBE-D3(BJ)": 123.3, "ωB97M-V in C-PCM": 108.2}, "energy_without_thermal_terms_by_ωB97M-V_kJ_per_mol": 45.0, "centre": "Ge2", "centre's_charge": 1.13, "centre's_neighbours": [{"atoms": "Ge2–Ge4", "group": "GeH₃(O), which leaves", "length_ang": 2.582, "bond_order": 0.64, "charge": 0.4}, {"atoms": "Ge2–O1", "group": "OH₂", "length_ang": 1.888, "bond_order": 0.59, "charge": -0.71, "hydrogen_bonds_accepted": 0, "angle_from_the_leaving_atom": 120}, {"atoms": "Ge2–O3", "group": "OH₂", "length_ang": 2.073, "bond_order": 0.38, "charge": -0.68, "hydrogen_bonds_accepted": 0, "angle_from_the_leaving_atom": 92}, {"atoms": "Ge2–O5", "group": "O(Ge)(O)", "length_ang": 1.853, "bond_order": 0.7, "charge": -0.54, "hydrogen_bonds_accepted": 0, "angle_from_the_leaving_atom": 64}, {"atoms": "Ge2–O6", "group": "O(O)(S)", "length_ang": 3.22, "bond_order": 0.09, "charge": -0.71, "hydrogen_bonds_accepted": 0, "angle_from_the_leaving_atom": 90}, {"atoms": "Ge2–H15", "group": "H", "length_ang": 1.525, "bond_order": 0.91, "charge": -0.06, "angle_from_the_leaving_atom": 133}], "other_changing_bonds": [{"atoms": "Ge4–O5", "length_ang": 2.422, "bond_order": 0.25}, {"atoms": "O5–O6", "length_ang": 1.75, "bond_order": 0.6}]}, "the products' complex"], "barrier_at_25_C_kJ_per_mol": {"ωB97M-V": 100.0, "PBE0-D3(BJ)": 78.8, "r²SCAN-D4": 48.4, "LC-ωPBE-D3(BJ)": 123.3, "ωB97M-V in C-PCM": 108.2}}, "net_reaction": {"about": "That bond's reaction with the neutral reagent, between separate molecules in the continuum with no explicit water, each at 1 mol/L but for water, which is pure. The path's own products may differ from these, as by taking up water. Against eight measured equilibria, ωB97M-V's net reactions are 28 kJ/mol (109%) too favourable for the four in which HF replaces a borate's OH, and 6 (47%) off on average for the rest.", "smiles": "O=S(=O)(O)OO + [OH][GeH]([OH])[GeH3] >> O=S(=O)(O)O + [OH][GeH]([OH])[O][GeH3]", "free_energy_at_25_C_kJ_per_mol": {"ωB97M-V": -396.0, "PBE0-D3(BJ)": -379.1, "r²SCAN-D4": -382.0, "LC-ωPBE-D3(BJ)": -398.4, "CCSD(T)": -401.2, "ωB97M-V in C-PCM": -395.3}, "energy_without_thermal_terms_by_ωB97M-V_kJ_per_mol": -399.3}, "starts_in_the_search": 7622, "doubts": ["Some of these results are doubtful; see the notes after them."], "series": ["Ge–GeH₃, with H or OH on the centre, in which what changes is the number of OH groups on the centre", "GeH(OH)₂–GeH₃ with each etchant"], "structures_ang": {"the separate cluster": ["O -1.047 -1.792 -0.688", "Ge -0.960 -0.060 -0.128", "O -1.459 -0.061 1.626", "Ge 1.295 0.834 -0.391", "H -0.234 -2.281 -0.481", "H -2.161 0.590 -0.828", "H -0.713 -0.266 2.212", "H 1.329 2.286 0.114", "H 2.259 -0.032 0.440", "H 1.692 0.783 -1.876"], "the reactants' complex": ["O 1.439 0.026 -1.260", "Ge -0.115 0.663 -2.142", "O -1.468 -0.179 -1.289", "Ge -0.125 3.081 -1.823", "O -2.138 -1.611 1.858", "O -1.555 -0.316 1.623", "S -0.309 -0.038 2.697", "O 0.675 -1.083 2.461", "O -0.901 -0.072 4.015", "O 0.084 1.283 2.228", "O 2.243 1.640 0.552", "O 1.306 -2.166 -0.027", "O -1.333 -2.724 -0.448", "H 1.374 -0.918 -0.800", "H -0.045 -0.050 -3.495", "H -1.561 0.098 -0.357", "H -0.434 3.343 -0.344", "H 1.256 3.622 -2.216", "H -1.224 3.651 -2.730", "H -1.846 -2.112 1.040", "H 1.524 1.549 1.220", "H 3.049 1.332 0.995", "H 1.806 0.671 -0.545", "H 0.430 -2.562 -0.246", "H 1.179 -1.828 0.887", "H -1.856 -3.413 -0.885", "H -1.456 -1.889 -0.968"], "saddle 1": ["O -2.672 -1.570 0.088", "Ge -0.915 -0.920 0.519", "O -0.198 -1.104 -1.129", "Ge -1.349 1.389 1.175", "O 1.765 0.754 0.692", "O 2.198 -0.530 1.180", "S 3.295 -1.206 0.118", "O 3.555 -2.445 0.819", "O 2.560 -1.354 -1.135", "O 4.407 -0.281 0.034", "O -3.759 -0.117 -1.589", "O 3.040 2.401 2.321", "O -1.505 0.560 -2.845", "H -3.196 -0.979 -0.650", "H -0.403 -2.035 1.436", "H 0.782 -1.209 -1.132", "H -2.871 1.542 1.333", "H -0.819 2.294 0.058", "H -0.636 1.650 2.507", "H 2.250 1.380 1.312", "H -4.371 -0.589 -2.175", "H -2.985 0.164 -2.159", "H -2.708 -2.506 -0.180", "H 2.873 2.188 3.253", "H 4.001 2.309 2.218", "H -1.421 0.250 -3.759", "H -0.920 -0.035 -2.311"], "intermediate 1": ["O -2.477 -1.226 0.443", "Ge -0.611 -0.525 0.635", "O -0.146 -1.096 -1.021", "Ge -1.180 1.838 0.853", "O 1.639 0.175 0.819", "O 2.533 -0.937 0.990", "S 3.539 -1.028 -0.353", "O 4.269 -2.226 0.002", "O 2.627 -1.167 -1.481", "O 4.305 0.200 -0.364", "O -3.760 -0.187 -1.496", "O 2.256 1.753 2.752", "O -1.524 0.306 -2.915", "H -3.037 -0.838 -0.339", "H -0.229 -1.529 1.724", "H 0.823 -1.094 -1.180", "H -2.538 2.059 0.175", "H -0.075 2.649 0.164", "H -1.250 2.168 2.351", "H 1.892 0.793 1.596", "H -4.334 -0.821 -1.954", "H -3.015 0.009 -2.128", "H -2.540 -2.196 0.392", "H 2.017 1.371 3.612", "H 3.215 1.898 2.801", "H -1.452 -0.134 -3.775", "H -0.946 -0.217 -2.303"], "saddle 2": ["O -0.455 -2.647 2.362", "Ge -0.261 -1.247 0.730", "O -1.373 -0.163 1.667", "Ge 2.131 -1.065 1.170", "O -0.108 0.180 -0.800", "O -1.347 0.390 -1.507", "S -1.841 1.974 -1.291", "O -0.793 2.801 -1.869", "O -1.976 2.141 0.147", "O -3.078 1.927 -2.037", "O 1.469 -0.118 -2.609", "O 0.759 1.960 -4.035", "O -1.045 -0.892 4.279", "H -0.625 -2.150 3.214", "H -1.008 -2.231 -0.172", "H -1.546 0.688 1.212", "H 2.736 0.028 0.279", "H 2.288 -0.709 2.656", "H 2.772 -2.429 0.871", "H 0.674 0.015 -1.656", "H 1.306 0.675 -3.213", "H 2.374 -0.030 -2.265", "H -1.203 -3.258 2.252", "H 1.445 2.618 -4.231", "H 0.190 2.373 -3.349", "H -1.207 -0.343 3.476", "H -0.280 -0.489 4.717"], "intermediate 2": ["O -0.599 -0.789 -1.073", "Ge -1.607 -0.300 0.389", "O -0.874 -2.523 1.110", "Ge -0.472 0.469 2.410", "O -2.016 1.486 -0.163", "O -2.586 1.541 -1.501", "S -1.550 2.355 -2.501", "O -2.306 2.301 -3.734", "O -1.356 3.670 -1.930", "O -0.323 1.547 -2.512", "O 1.869 -2.211 1.699", "O 1.854 -0.979 -0.610", "O 1.929 1.590 -0.804", "H 0.823 -1.011 -0.804", "H -2.960 -1.009 0.277", "H -0.966 -3.158 0.381", "H 1.028 0.583 2.108", "H -1.046 1.845 2.785", "H -0.718 -0.542 3.540", "H 2.008 -1.679 2.500", "H 2.470 -2.969 1.779", "H 1.974 -1.371 0.311", "H -0.532 -0.032 -1.700", "H 2.038 0.025 -0.605", "H 1.155 1.700 -1.401", "H 2.678 1.980 -1.279", "H 0.085 -2.520 1.327"], "saddle 3": ["O -0.869 -1.110 -1.157", "Ge -1.634 -0.585 0.418", "O -0.890 -2.390 1.247", "Ge -0.365 0.759 2.216", "O -1.592 1.259 0.182", "O -2.365 2.138 -1.108", "S -1.351 2.292 -2.299", "O -2.054 3.173 -3.225", "O -0.111 2.879 -1.774", "O -1.111 0.952 -2.861", "O 1.787 -2.145 1.470", "O 1.655 -1.054 -0.939", "O 2.083 1.448 -1.035", "H 0.626 -1.136 -1.063", "H -3.078 -1.078 0.515", "H -1.107 -3.168 0.703", "H 0.911 1.402 1.662", "H -1.251 1.758 2.968", "H 0.017 -0.397 3.171", "H 1.988 -1.562 2.221", "H 2.356 -2.925 1.579", "H 1.835 -1.414 -0.020", "H -0.990 -0.387 -1.829", "H 1.854 -0.033 -0.948", "H 1.260 1.932 -1.304", "H 2.294 1.785 -0.150", "H 0.103 -2.392 1.358"], "the products' complex": ["O -3.056 -0.461 -0.046", "Ge -1.980 -1.865 -0.258", "O -0.666 -1.396 -1.388", "Ge -0.216 1.744 1.627", "O -1.078 -2.179 1.271", "O -1.213 1.651 0.038", "S -0.747 2.253 -1.353", "O -0.883 1.140 -2.300", "O -1.638 3.361 -1.646", "O 0.649 2.667 -1.163", "O 1.561 -1.859 1.746", "O 1.832 -1.447 -0.761", "O 2.718 0.883 -1.327", "H 0.845 -1.454 -1.030", "H -2.776 -3.077 -0.714", "H -0.782 -0.480 -1.754", "H 1.093 1.013 1.340", "H -0.057 3.238 1.915", "H -1.167 1.010 2.569", "H 0.578 -1.965 1.684", "H 1.698 -1.045 2.256", "H 1.825 -1.582 0.260", "H -2.533 0.365 0.048", "H 2.198 -0.504 -0.964", "H 1.982 1.540 -1.259", "H 3.385 1.179 -0.688", "H -1.573 -2.732 1.897"], "saddle 4": ["O -0.528 -0.893 -1.026", "Ge -1.519 -0.283 0.448", "O -0.975 -2.485 1.183", "Ge -0.333 0.422 2.468", "O -1.670 1.531 -0.136", "O -2.451 1.779 -1.335", "S -1.458 2.083 -2.627", "O -0.409 2.962 -2.140", "O -0.953 0.774 -3.047", "O -2.403 2.672 -3.548", "O 1.786 -2.352 1.511", "O 1.851 -0.723 -0.668", "O 1.769 1.949 -0.538", "H 0.640 -0.847 -0.867", "H -2.932 -0.835 0.257", "H -1.197 -3.139 0.501", "H 1.174 0.357 2.202", "H -0.770 1.859 2.784", "H -0.733 -0.533 3.601", "H 1.989 -1.984 2.387", "H 2.315 -3.163 1.446", "H 1.998 -1.190 0.192", "H -0.699 -0.337 -1.835", "H 1.944 0.263 -0.531", "H 1.015 2.260 -1.083", "H 2.543 2.407 -0.898", "H 0.004 -2.554 1.300"], "intermediate 3": ["O 2.026 2.052 0.197", "Ge 0.986 0.456 -0.921", "O -0.168 -0.818 -1.943", "Ge 2.379 -1.149 0.271", "O -0.450 1.308 -0.050", "O -1.655 0.536 0.092", "S -1.724 -0.128 1.615", "O -0.687 -1.154 1.636", "O -3.080 -0.629 1.594", "O -1.466 0.960 2.545", "O -2.259 0.301 -3.074", "O 1.153 2.012 2.703", "O -0.948 -2.888 -0.538", "H 1.867 2.941 -0.161", "H 1.322 1.260 -2.178", "H -0.965 -0.393 -2.391", "H 3.779 -1.045 -0.359", "H 1.814 -2.563 0.102", "H 2.427 -0.728 1.744", "H -2.012 0.938 -3.764", "H -2.709 0.831 -2.396", "H 0.249 1.631 2.669", "H 1.723 2.076 1.156", "H 1.672 1.377 3.220", "H -0.895 -2.445 0.337", "H -1.886 -3.102 -0.659", "H -0.497 -1.636 -1.447"], "saddle 5": ["O -0.644 -1.020 -1.216", "Ge -1.628 -0.703 0.363", "O -0.809 -2.463 1.087", "Ge -0.573 0.667 2.280", "O -1.714 1.141 0.198", "O -2.455 2.041 -1.107", "S -1.372 2.314 -2.208", "O -0.222 2.966 -1.577", "O -0.993 1.008 -2.790", "O -2.067 3.162 -3.169", "O 1.737 -2.158 1.705", "O 1.787 -0.990 -0.810", "O 2.109 1.676 -0.857", "H 0.432 -1.053 -1.045", "H -3.005 -1.326 0.162", "H -0.906 -3.217 0.477", "H 0.729 1.308 1.795", "H -1.530 1.652 2.956", "H -0.271 -0.507 3.240", "H 1.824 -1.611 2.504", "H 2.277 -2.949 1.869", "H 1.914 -1.325 0.106", "H -0.782 -0.254 -1.867", "H 1.971 -0.010 -0.790", "H 1.266 2.107 -1.130", "H 2.762 1.960 -1.514", "H 0.166 -2.413 1.340"]}, "notes_on_the_results": {"doubts": ["The structures' own method gives a barrier 35 kJ/mol lower, so ωB97M-V's own saddle may lie elsewhere."]}, "run_times": ["search by a learned potential (OrbMol-v2) plus a model of solvation (27 atoms): 786 s on 32 vCPUs (AMD EPYC).", "convergence of saddles, with the descents to their ends, by B3LYP-D4 in C-PCM water, in PySCF, 5 runs (27 atoms): 471 to 2,079 s each on 16 vCPUs (AMD EPYC, Intel Xeon).", "relaxation of the lowest candidates by B3LYP-D4 in C-PCM water, in PySCF, 6 runs (27 atoms): 230 to 2,060 s each on 16 vCPUs (AMD EPYC, Intel Xeon).", "vibrations by B3LYP-D4 in C-PCM water, in PySCF, 10 runs (27 atoms): 777 to 1,314 s each on 32 vCPUs (AMD EPYC, Intel Xeon).", "def2-TZVPD single points in PySCF, in four functionals in SMD water, and in ωB97M-V also in C-PCM and a vacuum, 11 runs (27 atoms): 693 to 1,481 s each on 8 vCPUs (AMD EPYC, Intel Xeon).", "search by a learned potential (OrbMol-v2) plus a model of solvation, 3 runs (7 to 10 atoms): 141 to 240 s each on 4 vCPUs (AMD EPYC).", "relaxation of the lowest candidates by B3LYP-D4 in C-PCM water, in PySCF, 4 runs (7 to 11 atoms): 51 to 349 s each on 4 vCPUs (AMD EPYC, Intel Xeon).", "vibrations by B3LYP-D4 in C-PCM water, in PySCF, 4 runs (7 to 11 atoms): 86 to 213 s each on 4 vCPUs (AMD EPYC).", "search by a learned potential (OrbMol-v2) plus a model of solvation, 2 runs (11 to 17 atoms): 72 to 750 s each on 16 vCPUs (AMD EPYC).", "relaxation of the lowest candidates by B3LYP-D4 in C-PCM water, in PySCF (17 atoms): 199 s on 8 vCPUs (AMD EPYC).", "vibrations by B3LYP-D4 in C-PCM water, in PySCF (17 atoms): 281 s on 16 vCPUs (AMD EPYC).", "def2-TZVPD single points in PySCF, in four functionals in SMD water, and in ωB97M-V also in C-PCM and a vacuum, 5 runs (7 to 17 atoms): 83 to 347 s each on 4 vCPUs (AMD EPYC)."]}